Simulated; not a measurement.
{"formula": "ThMg3Rh4", "space_group": "R-3m", "property": "plasma frequency and Fermi velocity", "method": {"name": "r²SCAN", "program": "The DFT code and BoltzTraP2 26.3.1", "known_error": "In our tests on 28 metals, its plasma frequencies missed the measured ones by 13% in the median and were mostly too high, most of all in the magnets Fe and FeSn, at 1.7 and 2.6 times the measured."}, "notes": ["BoltzTraP2 interpolated the bands from 1248 irreducible k-points. The sums over the Fermi surface are at 300 K, without spin–orbit coupling. The plasma frequency is Drude's, unscreened. All electrons are taken to have one mean free path λ, which isn't calculated. Correlations that make electrons heavier are left out."], "structure": {"cell": {"a": 4.56, "c": 22.361}, "sites": [["Th", "3a", 0, 0, 0], ["Mg", "3b", 0, 0, 0.5], ["Mg", "6c", 0, 0, 0.2404], ["Rh", "6c", 0, 0, 0.123], ["Rh", "6c", 0, 0, 0.3789]], "relaxed_in": "r²SCAN", "starting_structure": "a calculated one from the Alexandria database"}, "values": {"plasma_frequency_eV": 3.38, "rms_fermi_velocity_1e5_m_per_s": 4.93, "resistivity_times_mean_free_path_1e-16_ohm_m2": 22.3, "lowest_plasma_frequency_eV": 2.35, "highest_plasma_frequency_eV": 3.79, "resistivity_times_mean_free_path_along_best_axis_1e-16_ohm_m2": 18.1, "resistivity_times_mean_free_path_along_worst_axis_1e-16_ohm_m2": 41.8}, "ground_state": {"method": "r²SCAN", "program": "dft", "energy_above_hull_meV_per_atom": 0, "magnetic_order": "none"}, "notes_on_the_results": {"notes": ["The plasma frequency is 3.79 eV in the ab plane and 2.35 along c, with a root mean square of 3.38. On their own k-mesh, these sums have 0.30 states per eV and atom at the Fermi level.", "The resistivity times λ is 18.1 × 10⁻¹⁶ Ω m² in the ab plane and 41.8 along c, with a harmonic mean of 22.3."]}, "run_times": {"this_property": ["r²SCAN single point with band energies (8 atoms, 392 k-points, bands at 58 k-points): 10 s on 4 vCPUs (Intel Xeon).", "r²SCAN single point with band energies, 6 runs (8 atoms, 392 k-points): from 6 s (bands at 320 k-points) to 16 s (bands at 1,248 k-points) on 16 vCPUs, summing to 63 s.", "BoltzTraP2, band interpolation and Boltzmann transport, 4 runs (8 atoms, 3 bands): from 3 s (58 irreducible k-points) to 9 s (1,248 irreducible k-points) on 4 vCPUs (Intel Xeon), summing to 19 s.", "Together these used 19 vCPU-minutes."]}}